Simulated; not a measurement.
{"formula": "Ti5Pd3", "space_group": "P4/mmm", "property": "electric field gradients and quadrupole couplings", "method": {"name": "r²SCAN", "program": "our DFT code", "known_error": "In our tests on 74 crystals, none a known magnet or with a U, 83 quadrupole couplings lay typically 10% from the measured ones, but small ones can be far off, and in four salts with nearly degenerate d orbitals Fe's Mössbauer splittings were mostly 1.6 to 3 times too large."}, "notes": ["The gradients are for atoms at rest. Vzz is the tensor's principal value of largest size. A coupling is the size of eQVzz/h, for the isotope's tabulated quadrupole moment Q (Stone, IAEA, INDC(NDS)-0833, 2021). A site's number counts its element's sites in the structure's order.", "The remaining notes are on the crystal's structure and ground state.", "r²SCAN can give a metal moments that are too large, or that the real one lacks, and can choose the wrong order."], "caution": "Some of these results are doubtful; see the notes after them.", "structure": {"cell": {"a": 2.931, "c": 14.787}, "sites": [["Ti", "1a", 0, 0, 0], ["Ti", "2g", 0, 0, 0.2479], ["Ti", "2h", 0.5, 0.5, 0.3748], ["Pd", "1b", 0, 0, 0.5], ["Pd", "2h", 0.5, 0.5, 0.1281]], "relaxed_in": "r²SCAN", "starting_structure": "a calculated one from the Alexandria database"}, "values": {"sites": {"Ti1": {"Vzz_1e21_V_per_m2": -0.39, "asymmetry": 0.06, "Vzz_axis": "at right angles to c (towards a neighbouring Ti)", "isotope": "49Ti", "quadrupole_coupling_size_MHz": 2.33, "highest_NQR_line_MHz": 0.498}, "Ti2": {"Vzz_1e21_V_per_m2": 0.59, "asymmetry": 0.09, "Vzz_axis": "at 64° to its shortest bond (to Pd)", "isotope": "49Ti", "quadrupole_coupling_size_MHz": 3.55, "highest_NQR_line_MHz": 0.76}, "Ti3": {"Vzz_1e21_V_per_m2": -0.48, "asymmetry": 0.2, "isotope": "49Ti", "quadrupole_coupling_size_MHz": 2.85, "highest_NQR_line_MHz": 0.608}, "Pd1": {"Vzz_1e21_V_per_m2": -3.72, "asymmetry": 0.05, "isotope": "105Pd", "quadrupole_coupling_size_MHz": 59.4, "highest_NQR_line_MHz": 17.8}, "Pd2": {"Vzz_1e21_V_per_m2": -3.5, "asymmetry": 0.04, "isotope": "105Pd", "quadrupole_coupling_size_MHz": 55.8, "highest_NQR_line_MHz": 16.7}}}, "ground_state": {"method": "r²SCAN", "program": "our DFT code", "energy_above_hull_meV_per_atom": 16, "magnetic_order": "antiferromagnetic", "kind_of_order_is_decided_in_this_method": false}, "notes_on_the_results": {"notes": ["At Ti1, a coarser mesh of k-points changes the gradient by 24%.", "At Ti2, a coarser mesh of k-points changes the gradient by 10%.", "At Ti3, a coarser mesh of k-points changes the gradient by 6%.", "The gradient at Pd1 and Pd2 is what is left of large parts that cancel. In our repeats of gradients over 0.3 × 10²¹ V/m² that passed our other checks, our DFT code's and VASP's sizes differed by over a quarter at 3 of 36 sites of Pd and 12 of 55 of Pt.", "At Pd1 and Pd2, a coarser mesh of k-points may change the gradient by up to a quarter, or by 0.04 × 10²¹ V/m² where it is small.", "The gradients are those of the magnetic state, whose order, uneven filling of the orbitals or slight distortion can give a site a gradient or an asymmetry that the structure's symmetry forbids. Where it makes a site's atoms differ, the largest is given. Vzz runs from −0.48 to +0.10 at Ti3 and from −3.50 to −2.37 at Pd2. An NQR line leaves out the hyperfine field of that order, which would split it.", "The remaining notes are on the crystal's structure and ground state.", "The magnetic order is undecided, since the lowest states are too close to rank with confidence.", "In its magnetic order, a distortion shifts atoms by up to 0.05 Å, which is averaged out in the structure that is given."]}, "run_times": {"this_property": ["Our DFT code, r²SCAN single point with electric field gradients, 2 runs (32 atoms, spin-polarised): 2.3 min (112 k-points) and 3.7 min (224 k-points) on 16 vCPUs."]}}